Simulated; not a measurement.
{"formula": "C8H4O8Pb2", "space_group": "P-1", "property": "refractive index and optical absorption", "method": {"name": "r²SCAN+rVV10 by independent particles, moved to HSE06's gap, without excitons, local fields, phonons or spin–orbit coupling", "program": "dft", "known_error": "In our tests on 54 crystals with direct gaps over 1.2 eV, it missed the refractive index measured below the gap by 3% on average, while Abbe numbers were about a quarter too high, and absorption near the edge was often only half the measured."}, "notes": ["If p, d or f levels of Pb form a band edge, spin–orbit coupling mixes them, which can brighten a weak or forbidden transition, though not one that parity forbids, and can shrink the spread between polarisations.", "The onsets share the error of HSE06's gap. In our tests on 56 compounds of Tl, Pb or Bi, HSE06 without spin–orbit coupling missed the measured gap by 0.5 eV on average, and was usually too wide.", "Coordinates of k are in the reciprocal axes of the conventional cell.", "The remaining notes are on the crystal's structure and ground state.", "The gap in r²SCAN+rVV10 is typically 20 to 30% too narrow, by our tests.", "With spin–orbit coupling a gap in r²SCAN+rVV10 is usually too narrow, so it needn't be nearer the real one than the gap without."], "caution": "Some of these results are doubtful; see the notes after them.", "values": {"refractive_index_at_long_wavelengths": 1.88, "electronic_permittivity": 3.52, "refractive_index_at_589_nm": 1.91, "refractive_index_at_589_nm_by_polarisation": {"at 40° from a": 1.87, "at 42° from c": 1.9, "at 24° from b": 1.97}, "birefringence_at_long_wavelengths": 0.089, "birefringence_at_589_nm": 0.095, "abbe_number": 34, "onset_of_direct_absorption_at_1_per_μm_eV": 5.07, "onset_above_band_gap_eV": 0.09, "onset_of_direct_absorption_at_10_per_μm_eV": 5.29, "direct_absorption_at_589_nm_per_μm": 0, "efficiency_of_an_ideal_solar_cell_0.5_μm_thick_by_direct_absorption_percent": 0.0}, "structure": {"cell": {"a": 7.847, "b": 8.142, "c": 8.697, "alpha": 72.39, "beta": 65.39, "gamma": 73.71}, "sites": [["Pb", "2i", 0.1039, 0.1926, 0.2864], ["Pb", "2i", 0.2957, 0.7093, 0.0774], ["H", "2i", 0.0477, 0.4045, 0.7293], ["H", "2i", 0.2058, 0.1512, 0.9099], ["H", "2i", 0.3881, 0.1648, 0.5205], ["H", "2i", 0.4752, 0.3883, 0.6229], ["C", "2i", 0.131, 0.0617, 0.6749], ["C", "2i", 0.1918, 0.3797, 0.6339], ["C", "2i", 0.2, 0.5039, 0.4632], ["C", "2i", 0.2649, 0.1813, 0.6389], ["C", "2i", 0.2811, 0.4824, 0.8494], ["C", "2i", 0.3268, 0.1746, 0.7876], ["C", "2i", 0.3333, 0.372, 0.7197], ["C", "2i", 0.5026, 0.9603, 0.1994], ["O", "2i", 0.0097, 0.026, 0.8231], ["O", "2i", 0.1242, 0.6628, 0.4623], ["O", "2i", 0.1486, -0.0038, 0.5512], ["O", "2i", 0.1564, 0.6169, 0.8545], ["O", "2i", 0.2833, 0.4437, 0.3272], ["O", "2i", 0.3644, 0.9191, 0.1894], ["O", "2i", 0.3695, 0.4272, 0.9557], ["O", "2i", 0.5031, 0.1139, 0.2025]], "relaxed_in": "r²SCAN+rVV10", "starting_structure": "a measured one from the Crystallography Open Database"}, "ground_state": {"method": "r²SCAN+rVV10", "program": "dft", "energy_above_hull_meV_per_atom": 159, "magnetic_order": "none"}, "notes_on_the_results": {"notes": ["Every transition is moved up by 0.96 eV, which makes the least direct gap 5.05 eV, as in HSE06. The band gap in HSE06 is 4.99 eV, and without phonons nothing is absorbed between the two.", "The transition across r²SCAN+rVV10's least direct gap, at a point near k = (0.5, 0.42, −0.06), is weak: its Kane energy 2|p|²/m is 0.37 eV, as a mean over polarisations. The first transition at that point whose mean Kane energy is 1 eV or more lies 0.82 eV higher.", "Some polarisation reaches 1 per μm at 5.05 eV, and at 5.21 eV all of them do, a spread of 0.16 eV. The first polarisation lies at 29° from a and the last at 31° from b, 89° apart.", "Up to 12 eV, the mean ε₂, smoothed by 0.1 eV, has peaks of 5.5 at 7.5 eV and 2.4 at 11.4 eV.", "Spin–orbit coupling, which is left out, narrows the least direct gap by 0.28 eV, and may move the onsets by as much."]}, "run_times": {"this_property": ["HSE06 single point with band energies (44 atoms, 12 k-points, bands at 8 k-points): 37 s on 16 vCPUs (AMD EPYC).", "r²SCAN+rVV10 single point with independent-particle optics (44 atoms, 48 k-points, 224 bands, k·p interpolation between the k-points): 62 s on 16 vCPUs (AMD EPYC).", "r²SCAN+rVV10 single point with independent-particle optics (44 atoms, 48 k-points, 1 k-point for the optics, 69 empty bands): 46 s on 16 vCPUs (AMD EPYC).", "Together these used 39 vCPU-minutes."]}}